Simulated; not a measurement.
{"formula": "Ga4SnSe7", "space_group": "Pc", "property": "relaxed structure and ground state", "method": {"name": "LDA", "program": "dft", "in_general": "The crystal is relaxed with density functional theory in a plane-wave PAW code, using LDA, the local density approximation, with spin. DFT starts from a learned potential's guess (PET-MAD or PET-OMat) where that lies near the starting structure, and from the starting structure too where the guess goes far. A few collinear magnetic orders are tried wherever a moment survives, and the relaxation keeps the starting symmetry unless such an order lowers it. All this is at 0 K, for perfectly ordered crystals, without zero-point energy, spin–orbit coupling, a Hubbard U or long-range dispersion forces.", "caveats": ["Its PAW files were made for PBE, and in tests two programs' LDA formation energies typically differed by 0.01 eV per atom, and by 0.02 in oxides."]}, "structure": {"cell": {"a": 7.482, "b": 6.563, "c": 12.854, "beta": 107.3}, "sites": [["Ga", "2a", 0, 0.0651, 0], ["Ga", "2a", 0.2529, 0.4227, 0.5073], ["Ga", "2a", 0.3767, 0.2479, 0.2431], ["Ga", "2a", 0.5045, 0.0741, 0.0025], ["Sn", "2a", 0.8439, 0.3738, 0.1956], ["Se", "2a", 0.0922, 0.059, 0.1958], ["Se", "2a", 0.2095, 0.245, 0.9189], ["Se", "2a", 0.3939, 0.4092, 0.6964], ["Se", "2a", 0.4957, 0.2711, 0.4405], ["Se", "2a", 0.6146, 0.0483, 0.1982], ["Se", "2a", 0.7284, 0.2771, 0.9531], ["Se", "2a", 0.9513, 0.2766, 0.4352]], "relaxed_in": "LDA", "starting_structure": "a measured one from the Crystallography Open Database", "before_relaxation": {"space_group": "Pc", "cell": {"a": 7.577, "b": 6.666, "c": 13.023, "beta": 106.68}, "sites": [["Ga", "2a", 0, 0.0616, 0], ["Ga", "2a", 0.2491, 0.4235, 0.5075], ["Ga", "2a", 0.3723, 0.2482, 0.2421], ["Ga", "2a", 0.5039, 0.0732, 0.0023], ["Sn", "2a", 0.8464, 0.3718, 0.1912], ["Se", "2a", 0.09, 0.0601, 0.1941], ["Se", "2a", 0.2121, 0.2449, 0.9241], ["Se", "2a", 0.3688, 0.412, 0.6948], ["Se", "2a", 0.4854, 0.2689, 0.439], ["Se", "2a", 0.6092, 0.056, 0.1958], ["Se", "2a", 0.7288, 0.2666, 0.9505], ["Se", "2a", 0.9546, 0.2755, 0.4351]]}}, "values": {"volume_Å3_per_atom": 25.11, "density_g_per_cm3": 5.24, "formation_energy_eV_per_atom": -0.53, "band_gap_eV": 1.67, "least_direct_gap_eV": 1.74, "magnetic_order": "none"}, "measured": ["Measured at an unlisted temperature: a = 7.577 Å, b = 6.666 Å, c = 13.023 Å and β = 106.68° (Luo et al., Chemistry of Materials, 2014; COD 4001921). The relaxed volume is 4.4% smaller. In the measured cell, the relaxed fractional coordinates put every atom within 0.17 Å of its measured place."], "notes_on_the_results": {"notes": ["Relaxed Ga₄SnSe₇: space group Pc, 24 atoms in the primitive cell, 25.11 Å³ per atom, 5.24 g/cm³", "Neighbours: Ga1, Ga2, Ga3 and Ga4 have 4 Se at 2.34 to 2.44 Å [GaSe₄ tetrahedron, angles 100 to 123°]. Sn has 4 Se at 2.75 to 3.04 Å [SnSe₄, all to one side, with angles of 78 to 156°]. Se1, Se5, Se6 and Se7 have 2 Ga at 2.37 to 2.41 Å (99 to 103° apart) and 1 Sn at 2.75 to 3.04 Å. Se2 and Se4 have 3 Ga at 2.40 to 2.44 Å. Se3 has 2 Ga at 2.34 and 2.35 Å (101° apart). The shortest Ga–Sn distance is 3.57 Å and Ga–Ga 3.61 Å.", "Formation energy: −0.530 eV per atom, from α-Ga (space group Cmce), white Sn (space group I4_1/amd; LDA puts this form 18 meV per atom lower than grey Sn) and trigonal Se (space group P3_121).", "Magnetism: no moments survive from a start with parallel spins.", "Band gap (LDA): 1.67 eV, indirect, from the zone-boundary point k = (0.5, 0, 0) to Γ. The least direct gap is 1.74 eV, at Γ. Here k is in the reciprocal axes of the conventional cell."]}, "run_times": {"this_calculation": ["The learned potential PET-MAD, first guess at the structure, which DFT may not use (24 atoms): 11 s on 4 vCPUs (AMD EPYC).", "LDA single point (24 atoms, 18 k-points, spin-polarised): 38 s on 4 vCPUs (AMD EPYC).", "LDA single point (24 atoms, 72 k-points): 35 s on 16 vCPUs (Intel Xeon).", "LDA relaxation (24 atoms, 18 k-points, 8 steps): 17 s on 16 vCPUs (AMD EPYC).", "LDA single point with band energies (24 atoms, 18 k-points, bands at 69 k-points): 73 s on 16 vCPUs (AMD EPYC).", "LDA single point with band energies (24 atoms, 18 k-points, bands at 17 k-points): 33 s on 4 vCPUs (AMD EPYC).", "Together these used 39 vCPU-minutes."]}}